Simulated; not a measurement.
{"formula": "LaY2Ni2B2N3", "space_group": "I4/mmm", "property": "electric field gradients and quadrupole couplings", "method": {"name": "r²SCAN", "program": "dft", "known_error": "In our tests on 74 crystals, 83 quadrupole couplings of various elements lay typically 10% from the measured ones, and within 25% four times in five, though small ones can be far off."}, "notes": ["The gradients are for atoms at rest. Vzz is the tensor's principal value of largest size. A coupling is the size of eQVzz/h, for the isotope's tabulated quadrupole moment Q (Stone, IAEA, INDC(NDS)-0833, 2021). A site's number counts its element's sites in the structure's order."], "caution": "Some of these results are doubtful; see the notes after them.", "structure": {"cell": {"a": 3.535, "c": 20.587}, "sites": [["La", "2a", 0, 0, 0], ["Y", "4e", 0, 0, 0.3722], ["Ni", "4d", 0, 0.5, 0.25], ["B", "4e", 0, 0, 0.1925], ["N", "2b", 0, 0, 0.5], ["N", "4e", 0, 0, 0.1222]], "relaxed_in": "r²SCAN", "starting_structure": "a calculated one from the Open Quantum Materials Database"}, "values": {"sites": {"La": {"Vzz_1e21_V_per_m2": 10.2, "asymmetry": 0.0, "isotope": "139La", "quadrupole_coupling_size_MHz": 50.7, "highest_NQR_line_MHz": 10.9}, "Y": {"Vzz_1e21_V_per_m2": 0.2, "asymmetry": 0.0}, "Ni": {"Vzz_1e21_V_per_m2": null}, "B": {"Vzz_1e21_V_per_m2": -1.69, "asymmetry": 0.0, "Vzz_axis": "along c (towards a neighbouring N)", "isotope": "11B", "quadrupole_coupling_size_MHz": 1.66, "highest_NQR_line_MHz": 0.831}, "N1": {"Vzz_1e21_V_per_m2": 4.29, "asymmetry": 0.0, "isotope": "14N", "quadrupole_coupling_size_MHz": 2.12, "highest_NQR_line_MHz": 1.59}, "N2": {"Vzz_1e21_V_per_m2": -2.18, "asymmetry": 0.0, "isotope": "14N", "quadrupole_coupling_size_MHz": 1.08, "highest_NQR_line_MHz": 0.807}}}, "ground_state": {"method": "r²SCAN", "program": "dft", "energy_above_hull_meV_per_atom": 64, "magnetic_order": "none"}, "notes_on_the_results": {"notes": ["In 10²¹ V/m², Vzz comes out as −0.07 (asymmetry 0.00) at Ni. That isn't given as a value, since it changes much with the k-points.", "By Löwdin's projections, B's p orbital along the axis of Vzz holds 0.90 electrons, and the two across it 0.85 each on average. These counts move charge from anions to cations, so they compare only between sites with like neighbours, and to about 0.03 electron. In our tests an imbalance of under 0.2 electron followed the gradient poorly.", "At La, Y, N1 and N2, a coarser mesh of k-points may change the gradient by up to a quarter, or by 0.04 × 10²¹ V/m² where it is small."]}, "run_times": {"this_property": ["r²SCAN single point with electric field gradients, 2 runs (10 atoms): 13 s (1,600 k-points) and 17 s (3,125 k-points) on 16 vCPUs (AMD EPYC).", "r²SCAN single point (10 atoms, 675 k-points): 24 s on 4 vCPUs (AMD EPYC).", "Together these used 9.6 vCPU-minutes."]}}